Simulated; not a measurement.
{"conductor": "TiSi (FeB type)", "space_group": "Pnma (62)", "shape": "a free-standing wire along [100]", "atoms_in_the_bare_cut's_repeat": "Ti3Si3", "nominal_diameter_nm_at_r²SCAN's_lattice": 0.42, "series": ["The wires of TiSi (FeB type) along [100]"], "about": "The ballistic conductance counts the channels that are open along the current, with the atoms at rest. It's the most that this perfect periodic structure could pass, with ideal contacts, and isn't a resistivity: a real line conducts far less once it's longer than a mean free path, and roughness can scatter its surface's states most.", "method": "Plane-wave PAW DFT in VASP, in r²SCAN, PBEsol and RPBE, at 450 eV, with the datasets Si and Ti_pv, about 11 Å of vacuum and no dipole correction. The structure is r²SCAN's, and in PBEsol and RPBE it's scaled evenly to that method's own bulk volume, without being relaxed again. The self-consistent run, which gives the work function, has a Gaussian smearing of 0.06 eV, and k-points that span 60 Å or more. In its fixed potential we took the bands and their slopes at 40 k-points in r²SCAN, on a mesh that is 4 times as fine near the Fermi level. Our own script then continued each level linearly across its cell of that mesh, found the chemical potential at 300 K, and averaged the number of open channels over the electrons' energies. The bulk's values are calculated likewise, along the same direction. The nominal diameter and cross-section are those of a cylinder that holds the conductor's atoms at the bulk's mean volume for an atom. The excess energy is at 0 K, over as much of the bulk crystal as its atoms make. 1 fΩ m² is 10⁻¹⁵ Ω m², and one quantum is 77.5 µS.", "structure_found_by": "Of the round cuts of about this diameter through the crystal, we took the one that breaks the fewest bonds for its girth and keeps near the formula, by a count of bonds and not by DFT. It keeps r²SCAN's bulk lattice along its axis, in the shortest repeat. PBEsol relaxed all its atoms, both as cut and from a shaken start with no symmetry. The shaken one ended no lower, to within 4 meV, so r²SCAN then relaxed the other. Longer repeats and other packings weren't searched, so it needn't be the lowest form, and a real wire might reconstruct or break up. r²SCAN's relaxation has 0.1 eV of smearing, and k-points that span 80 Å or more. With those it also tried a start with parallel moments and one with mixed signs. The cell is 0.321 eV lower with moments, so it was relaxed again with them, and the other methods start from those. Each method's final run also started from larger moments, whose state is taken, with no further relaxation, if it's over 3 meV lower. r²SCAN was also searched again with its final run's settings, from parallel and mixed moments, and the lowest settled state is taken if it's over 3 meV lower, in that method alone and with no further relaxation. Another magnetic order may be lower still.", "tests": "Our sums gave free electrons' exact conductance within 1% in one, two and three dimensions, but they can miscount at a node or a small gap, usually upwards, unless the mesh there is very fine. Several metals' bulk conductances are within about 1% of those that a second code, our DFT code, gave by another method, and CoSi's and CuAl2's within 3%. A finer mesh moved most tested bulks' by at most about 1%. In six wires, of Cu, Ru, Mo, NiAl, CoSi and NbAs, a cutoff of 600 eV, 5 Å more vacuum or denser k-points in the self-consistent run moved r²SCAN's conductance by at most 1.3%, its excess energy by 0.2% and its work function by 0.09 eV (2%). Two other settings matter more. ", "lab_check": "The conductance hasn't been checked against measurements. The work functions missed our check, on 24 clean faces of ten elements, in films of 1.5 nm or more, against Derry, Kern and Worth's recommended values (as arXiv:1902.07811 quotes them). On average r²SCAN's were 0.28 eV (5.9%) off, PBEsol's 0.20 eV (4.2%) and RPBE's 0.41 eV (8.7%), mostly too low, where our mark was 5%. Their changes between faces were 38 to 43% off, against a mark of 35%, though about 89% had the right sign.", "doubts": ["Some of these results are doubtful; see the notes after them."], "results": {"r²SCAN": {"ballistic_conductance_along": {"[100]": {"in_quanta_of_2e2_over_h": 0.0025, "per_area_of_the_cross_section_per_fOhm_m2": 0.0014, "the_bulk's_per_fOhm_m2": 0.239, "over_the_bulk's": 0.006, "quanta_with_the_chemical_potential_shifted_by_eV": {"-0.2": 0.465, "-0.1": 0.0388, "+0.1": 0.0685, "+0.2": 0.442}, "conductivity_over_the_bulk's_if_all_states_had_one_lifetime": 0.0025}}, "gap_eV": 0.31, "density_of_states_at_the_chemical_potential_per_eV_and_atom_of_the_conductor": 0.0041, "the_bulk's_density_of_states": 0.239, "work_function_eV": 4.23, "excess_energy_eV_per_atom": 2.083, "excess_energy_per_nominal_surface_J_m2": 2.35, "moments_in_the_atoms'_spheres_muB": {"least": -0.1, "most": 0.87, "sum": 1.8}}, "PBEsol": {"lengths_scaled_by": 0.9945, "ballistic_conductance_along": {"[100]": {"in_quanta_of_2e2_over_h": 0.0272, "per_area_of_the_cross_section_per_fOhm_m2": 0.0157, "the_bulk's_per_fOhm_m2": 0.254, "over_the_bulk's": 0.0618, "quanta_with_the_chemical_potential_shifted_by_eV": {"-0.2": 0.916, "-0.1": 0.319, "+0.1": 0.37, "+0.2": 0.947}, "conductivity_over_the_bulk's_if_all_states_had_one_lifetime": 0.0195}}, "gap_eV": 0.2, "density_of_states_at_the_chemical_potential_per_eV_and_atom_of_the_conductor": 0.0629, "the_bulk's_density_of_states": 0.261, "work_function_eV": 4.16, "excess_energy_eV_per_atom": 2.231, "excess_energy_per_nominal_surface_J_m2": 2.55, "moments_in_the_atoms'_spheres_muB": {"least": -0.04, "most": 0.76, "sum": 1.65}}, "RPBE": {"lengths_scaled_by": 1.0103, "ballistic_conductance_along": {"[100]": {"in_quanta_of_2e2_over_h": 0.0068, "per_area_of_the_cross_section_per_fOhm_m2": 0.0038, "the_bulk's_per_fOhm_m2": 0.243, "over_the_bulk's": 0.0156, "quanta_with_the_chemical_potential_shifted_by_eV": {"-0.2": 0.871, "-0.1": 0.118, "+0.1": 0.146, "+0.2": 0.753}, "conductivity_over_the_bulk's_if_all_states_had_one_lifetime": 0.0058}}, "gap_eV": 0.28, "density_of_states_at_the_chemical_potential_per_eV_and_atom_of_the_conductor": 0.0132, "the_bulk's_density_of_states": 0.273, "work_function_eV": 4.06, "excess_energy_eV_per_atom": 1.842, "excess_energy_per_nominal_surface_J_m2": 2.04, "moments_in_the_atoms'_spheres_muB": {"least": -0.06, "most": 0.81, "sum": 1.69}}}, "agreement_on_the_conductance_per_area": {"[100]": {"range_across_methods_as_percent_of_their_mean": 204, "it_is": "below the bulk's in every method"}}, "inside_the_wire": {"about": "In r²SCAN.", "a_bond_joins_atoms_of_the_ideal_cut_within_A": 3.08, "percent_of_the_bulk's_bonds_lost": 58, "mean_change_in_a_bond's_length_percent": -3.9, "widest_distance_across_between_nuclei_A": 3.0, "percent_of_atoms_that_lost_a_bond": 100}, "structure_in_r²SCAN": {"repeat_A": [[6.5106, 0.0, 0.0]], "currents'_directions": {"[100]": [1.0, 0.0, 0.0]}, "atoms_A": [["Ti", 1.351, 4.255, 5.952], ["Si", 2.839, 2.384, 5.551], ["Ti", 5.359, 2.786, 5.476], ["Si", 3.78, 4.606, 4.951], ["Si", 6.368, 3.393, 7.674], ["Ti", 3.95, 3.875, 7.287]], "their_moments_muB": [0.87, -0.06, 0.61, -0.04, -0.1, 0.52]}, "notes_on_the_results": {"doubts": ["An atom moved by 0.8 Å from the ideal cut, so this has partly rebuilt itself, and may no longer have the named faces or the crystal's packing.", "It has moments in r²SCAN, unlike the bulk in these runs. r²SCAN tends to overestimate a metal's moments, so they may be too large or spurious.", "In r²SCAN, PBEsol and RPBE it has a gap, so only thermal carriers conduct, and their number is very unsure, as these functionals usually underestimate gaps. The work function is then counted from within that gap."]}, "run_times": ["r²SCAN relaxation of a bulk crystal, in VASP, 2 runs (8 atoms): 117 to 236 s each on 16 vCPUs (AMD EPYC).", "r²SCAN bands of a bulk crystal, in VASP (8 atoms): 3,842 s on 32 vCPUs (AMD EPYC).", "PBEsol relaxation of a bulk crystal, in VASP, 2 runs (8 atoms): 34 to 178 s each on 16 vCPUs (Intel Xeon).", "PBEsol bands of a bulk crystal, in VASP (8 atoms): 1,099 s on 32 vCPUs (AMD EPYC).", "RPBE relaxation of a bulk crystal, in VASP, 2 runs (8 atoms): 49 to 155 s each on 16 vCPUs (AMD EPYC, Intel Xeon).", "RPBE bands of a bulk crystal, in VASP (8 atoms): 1,544 s on 32 vCPUs (AMD EPYC).", "PBEsol relaxation of a wire, in VASP, 2 runs (6 atoms): 28 to 310 s each on 16 vCPUs (AMD EPYC, Intel Xeon).", "PBEsol relaxation of a wire, in VASP, which ended unfinished (6 atoms): 372 s on 16 vCPUs (AMD EPYC).", "r²SCAN relaxation of a wire, in VASP, 2 runs (6 atoms): 359 to 685 s each on 16 vCPUs (AMD EPYC).", "r²SCAN single point of a wire, in VASP, 5 runs (6 atoms): 157 to 480 s each on 16 vCPUs (AMD EPYC, Intel Xeon).", "r²SCAN relaxation of a wire, in VASP, which ended unfinished (6 atoms): 1,057 s on 16 vCPUs (AMD EPYC).", "r²SCAN bands of a wire, in VASP (6 atoms): 721 s on 16 vCPUs (AMD EPYC).", "r²SCAN single point of a bulk crystal, in VASP (8 atoms): 383 s on 16 vCPUs (AMD EPYC).", "PBEsol bands of a wire, in VASP (6 atoms): 519 s on 16 vCPUs (AMD EPYC).", "PBEsol single point of a wire, in VASP (6 atoms): 53 s on 16 vCPUs (Intel Xeon).", "PBEsol single point of a bulk crystal, in VASP (8 atoms): 175 s on 16 vCPUs (Intel Xeon).", "RPBE bands of a wire, in VASP (6 atoms): 328 s on 16 vCPUs (AMD EPYC).", "RPBE single point of a wire, in VASP (6 atoms): 59 s on 16 vCPUs (AMD EPYC).", "RPBE single point of a bulk crystal, in VASP (8 atoms): 167 s on 16 vCPUs (Intel Xeon)."]}